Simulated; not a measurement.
{"material": "amorphous SiO₂/largely crystalline HfO₂ with an oxide layer of 50% La and 50% Th", "family": "dipole layers between amorphous silica and largely crystalline hafnia", "design": {"dopant": "Th", "codopant": "La", "share": 50}, "added_cations_1e14_per_cm2": {"La": 3.63, "Th": 3.63}, "method": "Learned potentials made this structure. NEP89 quenched the two films, and PET-MAD relaxed them, and then, with every mass set to 25 u, melted the middle of the stack at 5000 K, held it at 3200 K for 4.5 ps, cooled it to 1400 K in 9 ps and then to 100 K, and relaxed it. r²SCAN at 500 eV (PAW, Γ point, dipole correction) then relaxed it for up to 12 steps, towards 0.12 eV/Å. Atoms tagged 0 stayed where the potentials put them, and those tagged 2 moved as one body. The undoped stacks' and crystalline oxides' values were calculated beforehand in the DFT code, with the same PAW files. A threshold shift is the vacuum step of a blank, which is the same stack with a layer of HfO₂, less this stack's.", "check_against_measurements": "This method missed its check: for six elements, differences between mean shifts were 0.32 V off, where 0.25 was allowed and predicting no change gives 0.44. That supports a large change's direction, and not its size. The other quantities are unchecked. No measured shift was compared for Th.", "limits": "There is no silicon channel, gate metal or fixed charge, and the layer was put at the interface by hand. The potentials have no explicit long-range electrostatics. PET-MAD's energies favour large dipoles more than r²SCAN's do, so it probably exaggerates differences between layers. The slab's free faces can set its gap. The melt's height is fixed by an assumed volume for each oxide, which the added thickness mostly repeats.", "note": "This is one small glass. Its step scatters from glass to glass by 0.6 to 1.2 V, depending on the layer, so only the mean of many is a prediction. A state's shares are as the DFT code divides it among the atoms, and another division would give other shares.", "zero_of_the_shifts": "The blank only adds HfO₂ to HfO₂, which should shift nothing, yet its vacuum step lies 0.26 ± 0.05 V from that of the stack with no layer, for an unknown cause. So the zero of these shifts is unsure by about that much, and those from the blank were mostly more negative than the measured ones.", "threshold_shift_of_all_cells_V": {"mean": -0.472, "standard_error": 0.069, "cells": 128, "mean_from_the_stack_with_no_layer": -0.207}, "r2SCAN": {"vacuum_step_hafnia_less_silica_eV": 1.175, "slab_gap_eV": 2.889, "highest_filled_state_shares": {"O": 0.95, "Si": 0.0, "Hf": 0.05, "Th": 0.0, "La": 0.0}, "lowest_empty_state_shares": {"O": 0.66, "Si": 0.23, "Hf": 0.01, "Th": 0.08, "La": 0.02}, "threshold_shift_V": -2.763, "largest_force_left_eV_per_angstrom": 0.075, "dopants": {"La": {"effective_coordination_number": 5.7, "oxygen_bond_angstrom": 2.43, "share_of_its_oxygens_on_Si": 0.3, "share_of_its_oxygens_on_Hf": 0.65}, "Th": {"effective_coordination_number": 5.23, "oxygen_bond_angstrom": 2.299, "share_of_its_oxygens_on_Si": 0.45, "share_of_its_oxygens_on_Hf": 0.55}}, "Si_O_Si_bridges": 42, "oxygens_on_one_Si": 12, "O_O_bonds": 0}, "structure_from_the_learned_potentials": {"cell_angstrom": [10.5, 10.5, 30.0], "elements": "O Si O O Si O O O O O O O Si Si O O Si Si O O Si O O O O O O Si Si O Si Si O Si Si Si O Si O O O Si Si O O O O O Si Si O O Si Si O O O O O O Si O O O O Si O O O O Si O O O O Hf O O Hf O O O O O O O Hf O O O O O O Hf O O O O Hf O O O Hf Hf O O Hf Hf O O O O O O O O Hf O Hf O Hf Hf O Hf O Hf O Hf O Hf Hf O Hf O O Hf O Hf Hf O O Hf O Hf Th O O O O O La O O O La Th Th O Th O O O O O La La", "tags": "1110101000100111000001001001111110110001010111110001001000010100101100101222221122111122212121221122121111222111111212221222212121112121222112111111111111111111111111", "positions_angstrom": [[2.163, 4.253, 10.552], [1.745, 8.601, 12.151], [9.286, 0.497, 12.062], [10.174, 3.996, 5.486], [5.671, 0.21, 15.888], [6.128, 1.006, 5.963], [5.739, 1.51, 10.449], [4.032, 7.667, 8.587], [0.287, 7.834, 7.801], [8.171, 8.088, 8.151], [6.644, 0.088, 14.583], [9.475, 1.37, 5.877], [5.433, 10.312, 6.858], [3.444, 3.668, 9.717], [9.585, 9.037, 10.149], [0.595, 0.796, 13.961], [9.619, 8.668, 8.551], [2.504, 10.096, 7.119], [2.319, 4.42, 5.864], [2.261, 8.677, 6.317], [0.765, 8.012, 6.257], [6.973, 6.994, 10.244], [1.303, 0.606, 6.746], [10.314, 9.224, 5.646], [2.091, 5.635, 13.959], [5.412, 8.695, 6.54], [7.575, 3.194, 5.787], [0.738, 3.762, 11.162], [4.209, 1.14, 10.781], [6.763, 3.103, 12.344], [7.019, 7.774, 11.67], [8.589, 10.203, 10.784], [10.115, 3.971, 10.041], [4.936, 7.294, 7.283], [5.174, 3.325, 12.155], [0.409, 0.819, 12.402], [6.409, 2.52, 8.09], [6.594, 1.3, 9.151], [6.242, 6.45, 7.73], [3.315, 2.023, 9.72], [8.523, 5.543, 8.709], [0.642, 6.026, 13.348], [10.264, 0.127, 6.53], [8.052, 0.853, 9.769], [0.828, 2.216, 11.654], [3.568, 5.675, 18.75], [5.558, 7.793, 12.348], [7.395, 9.349, 11.454], [9.132, 2.937, 6.194], [0.816, 5.0, 6.118], [6.099, 10.469, 8.341], [2.612, 8.001, 10.826], [6.217, 2.586, 6.465], [9.75, 4.507, 8.583], [0.677, 7.402, 12.444], [9.269, 3.171, 7.798], [0.504, 5.069, 7.716], [4.152, 6.164, 6.406], [0.719, 6.55, 5.553], [4.117, 10.019, 10.593], [3.755, 4.588, 6.637], [4.712, 4.068, 10.688], [2.544, 9.824, 8.711], [3.454, 4.271, 8.2], [0.271, 4.809, 12.307], [7.463, 6.754, 8.723], [4.777, 4.461, 13.265], [7.163, 2.959, 14.968], [3.888, 0.28, 6.717], [4.923, 3.544, 6.138], [3.403, 8.838, 9.648], [9.679, 10.195, 7.993], [5.612, 1.524, 16.821], [2.696, 2.376, 22.494], [10.47, 2.368, 22.689], [4.1, 7.617, 22.984], [2.728, 0.619, 24.445], [7.98, 0.62, 24.446], [4.982, 4.29, 19.411], [4.181, 1.952, 12.216], [10.464, 5.864, 22.694], [7.974, 4.118, 24.46], [9.063, 1.112, 15.795], [3.54, 4.083, 20.867], [6.513, 2.963, 19.325], [3.885, 7.63, 20.818], [9.347, 4.115, 22.985], [2.724, 4.116, 24.455], [0.289, 0.613, 24.504], [9.084, 4.168, 20.782], [2.687, 5.862, 22.497], [3.757, 2.458, 18.782], [7.937, 5.862, 22.499], [8.013, 6.09, 20.271], [7.947, 2.378, 22.499], [10.471, 9.362, 22.686], [7.272, 7.63, 19.122], [4.043, 0.606, 20.868], [1.438, 2.367, 24.077], [7.977, 7.615, 24.45], [1.546, 8.114, 19.948], [5.535, 7.622, 24.514], [7.519, 9.269, 18.279], [10.198, 10.179, 16.653], [6.042, 9.37, 16.778], [10.278, 4.122, 16.911], [4.1, 4.119, 22.984], [6.689, 2.37, 24.082], [5.216, 9.367, 22.693], [5.532, 4.549, 17.43], [1.579, 0.195, 20.29], [2.907, 2.924, 16.05], [6.196, 5.447, 20.345], [0.778, 5.654, 19.253], [9.413, 0.584, 20.914], [0.285, 7.616, 24.509], [8.098, 1.506, 14.117], [5.54, 0.619, 24.507], [9.352, 7.613, 22.982], [5.533, 4.118, 24.513], [10.462, 9.394, 20.402], [4.106, 0.62, 22.981], [2.725, 7.615, 24.452], [6.684, 5.868, 24.085], [5.221, 2.371, 22.692], [10.206, 3.968, 19.054], [5.213, 5.87, 22.698], [3.188, 9.42, 20.117], [2.694, 9.366, 22.496], [2.441, 6.206, 20.277], [3.433, 1.358, 17.177], [1.404, 0.768, 16.77], [1.437, 9.363, 24.077], [0.639, 8.726, 15.78], [7.946, 9.366, 22.497], [2.637, 2.097, 20.45], [0.283, 4.114, 24.511], [9.357, 0.615, 22.979], [6.687, 9.367, 24.079], [1.094, 2.74, 19.52], [3.384, 9.825, 18.103], [1.433, 5.862, 24.081], [9.668, 9.64, 18.533], [7.901, 1.841, 20.253], [7.428, 3.511, 17.204], [2.063, 6.776, 16.696], [8.535, 5.29, 18.443], [9.396, 2.97, 13.67], [2.748, 8.536, 13.412], [1.213, 10.06, 11.725], [3.61, 5.122, 16.388], [8.909, 2.34, 18.603], [7.083, 0.224, 19.502], [9.38, 7.667, 20.859], [10.22, 6.551, 16.917], [2.845, 8.668, 15.954], [3.91, 6.492, 12.899], [4.082, 0.086, 15.5], [8.049, 4.735, 13.58], [7.504, 5.669, 15.493], [8.584, 8.658, 16.479], [4.496, 7.071, 15.018], [7.9, 6.996, 12.776], [10.009, 5.965, 14.47], [6.934, 7.841, 15.048], [0.724, 2.722, 15.331]]}, "structure_after_r2SCAN": {"cell_angstrom": [10.5, 10.5, 30.0], "elements": "O Si O O Si O O O O O O O Si Si O O Si Si O O Si O O O O O O Si Si O Si Si O Si Si Si O Si O O O Si Si O O O O O Si Si O O Si Si O O O O O O Si O O O O Si O O O O Si O O O O Hf O O Hf O O O O O O O Hf O O O O O O Hf O O O O Hf O O O Hf Hf O O Hf Hf O O O O O O O O Hf O Hf O Hf Hf O Hf O Hf O Hf O Hf Hf O Hf O O Hf O Hf Hf O O Hf O Hf Th O O O O O La O O O La Th Th O Th O O O O O La La", "tags": "1110101000100111000001001001111110110001010111110001001000010100101100101222221122111122212121221122121111222111111212221222212121112121222112111111111111111111111111", "positions_angstrom": [[2.194, 4.213, 10.546], [1.64, 8.573, 12.086], [9.272, 0.481, 12.039], [10.174, 3.996, 5.486], [5.315, 0.34, 15.755], [6.128, 1.006, 5.963], [5.708, 1.441, 10.431], [4.032, 7.667, 8.587], [0.287, 7.834, 7.801], [8.171, 8.088, 8.151], [6.281, 0.254, 14.44], [9.475, 1.37, 5.877], [5.433, 10.312, 6.858], [3.456, 3.622, 9.695], [9.568, 9.033, 10.14], [0.703, 0.854, 13.886], [9.619, 8.668, 8.551], [2.504, 10.096, 7.119], [2.319, 4.42, 5.864], [2.261, 8.677, 6.317], [0.765, 8.012, 6.257], [6.941, 6.996, 10.225], [1.303, 0.606, 6.746], [10.314, 9.224, 5.646], [2.041, 5.626, 13.885], [5.412, 8.695, 6.54], [7.575, 3.194, 5.787], [0.752, 3.72, 11.13], [4.169, 1.114, 10.763], [6.729, 2.851, 12.326], [6.927, 7.834, 11.624], [8.581, 10.218, 10.761], [10.133, 3.959, 10.012], [4.936, 7.294, 7.283], [5.19, 3.286, 12.082], [0.397, 0.811, 12.362], [6.409, 2.52, 8.09], [6.594, 1.3, 9.151], [6.242, 6.45, 7.73], [3.314, 1.982, 9.652], [8.523, 5.543, 8.709], [0.585, 5.988, 13.286], [10.264, 0.127, 6.53], [8.064, 0.883, 9.741], [0.815, 2.167, 11.539], [3.125, 5.733, 18.683], [5.443, 7.871, 12.238], [7.332, 9.392, 11.364], [9.132, 2.937, 6.194], [0.816, 5.0, 6.118], [6.099, 10.469, 8.341], [2.536, 7.96, 10.774], [6.217, 2.586, 6.465], [9.75, 4.507, 8.583], [0.575, 7.366, 12.378], [9.269, 3.171, 7.798], [0.504, 5.069, 7.716], [4.152, 6.164, 6.406], [0.719, 6.55, 5.553], [4.064, 9.993, 10.615], [3.755, 4.588, 6.637], [4.773, 3.998, 10.594], [2.544, 9.824, 8.711], [3.454, 4.271, 8.2], [0.277, 4.764, 12.254], [7.463, 6.754, 8.723], [4.974, 4.544, 13.097], [7.021, 3.137, 14.903], [3.888, 0.28, 6.717], [4.923, 3.544, 6.138], [3.373, 8.82, 9.657], [9.679, 10.195, 7.993], [5.282, 1.654, 16.684], [2.232, 2.438, 22.404], [10.006, 2.429, 22.599], [3.636, 7.679, 22.894], [2.264, 0.68, 24.355], [7.516, 0.681, 24.356], [4.571, 4.387, 19.353], [4.116, 1.985, 12.165], [10.0, 5.926, 22.604], [7.51, 4.18, 24.37], [8.837, 1.082, 15.5], [3.12, 4.147, 20.782], [6.093, 3.053, 19.279], [3.434, 7.689, 20.722], [8.883, 4.176, 22.895], [2.26, 4.178, 24.365], [-0.175, 0.674, 24.414], [8.66, 4.238, 20.695], [2.224, 5.923, 22.407], [3.361, 2.531, 18.686], [7.473, 5.924, 22.409], [7.588, 6.17, 20.195], [7.483, 2.44, 22.409], [10.007, 9.424, 22.596], [6.88, 7.7, 18.989], [3.608, 0.663, 20.767], [0.974, 2.428, 23.987], [7.513, 7.677, 24.36], [1.107, 8.18, 19.861], [5.072, 7.684, 24.424], [7.129, 9.354, 18.194], [9.839, 10.254, 16.6], [5.687, 9.494, 16.638], [9.869, 4.182, 16.842], [3.636, 4.18, 22.894], [6.225, 2.432, 23.992], [4.753, 9.428, 22.603], [5.166, 4.674, 17.371], [1.15, 0.271, 20.189], [2.556, 2.982, 15.952], [5.756, 5.582, 20.251], [0.347, 5.745, 19.126], [8.967, 0.647, 20.824], [-0.178, 7.677, 24.419], [7.741, 1.645, 13.894], [5.076, 0.68, 24.417], [8.888, 7.675, 22.892], [5.069, 4.18, 24.423], [10.038, 9.469, 20.339], [3.642, 0.682, 22.891], [2.261, 7.677, 24.362], [6.22, 5.929, 23.995], [4.757, 2.433, 22.602], [9.803, 4.038, 18.991], [4.749, 5.932, 22.608], [2.747, 9.485, 20.033], [2.23, 9.427, 22.406], [1.998, 6.279, 20.207], [3.059, 1.433, 17.092], [1.044, 0.849, 16.766], [0.973, 9.424, 23.987], [0.311, 8.832, 15.729], [7.482, 9.427, 22.407], [2.228, 2.167, 20.361], [-0.181, 4.176, 24.421], [8.893, 0.676, 22.889], [6.223, 9.429, 23.989], [0.704, 2.819, 19.407], [3.0, 9.864, 18.002], [0.969, 5.924, 23.991], [9.244, 9.708, 18.47], [7.467, 1.899, 20.183], [7.038, 3.596, 17.182], [1.694, 6.851, 16.567], [8.129, 5.355, 18.369], [9.192, 2.993, 13.504], [2.622, 8.529, 13.352], [1.145, 10.031, 11.638], [3.207, 5.168, 16.373], [8.49, 2.407, 18.521], [6.644, 0.307, 19.387], [8.939, 7.734, 20.766], [9.814, 6.602, 16.854], [2.514, 8.746, 15.906], [3.845, 6.516, 12.891], [3.721, 0.185, 15.4], [7.929, 4.841, 13.599], [7.412, 5.868, 15.417], [8.232, 8.755, 16.394], [4.297, 7.096, 14.965], [7.792, 7.091, 12.754], [9.943, 5.886, 14.39], [6.649, 8.004, 14.967], [0.353, 2.74, 15.293]]}, "run_times": ["melt and quench of 2 cells with the learned potential PET-MAD, 64 runs (166 atoms): 2,621 to 6,286 s each on 4 vCPUs (AMD EPYC, Intel Xeon).", "r²SCAN relaxation, 128 runs (166 atoms): 142 to 2,035 s each on 16 vCPUs (AMD EPYC, Intel Xeon).", "HSE06 single point, 4 runs (166 atoms): 445 to 639 s each on 16 vCPUs (AMD EPYC)."]}